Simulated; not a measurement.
{"formula": "Sr3(BO3)2", "space_group": "R-3c", "property": "Raman spectrum", "method": {"name": "harmonic modes at Γ, from force constants, Born charges and Raman tensors by perturbation theory in r²SCAN, with Placzek's formula for a powder's areas at 532 nm and 300 K, off resonance", "program": "The DFT code, with our own scripts for the modes, their symmetries and their areas", "known_error": "In our tests on 40 insulators, half of 110 measured Raman lines were met within 1.4%, and nine in ten within 7%; the line of largest area was the one that is measured strongest in 8 of 10 crystals (whose spectra we took from memory), and no efficiency was set against a measured one."}, "notes": ["Strongest means of largest area. Widths aren't calculated, and a narrow line may stand taller.", "Only a few kinds of bond are examined in naming a mode's motion, so it may also stretch others.", "The remaining notes are on the crystal's structure and ground state.", "The gap in r²SCAN is typically 20 to 30% too narrow, by our tests."], "values": {"lines_allowed_by_symmetry": 16, "strongest_line_cm-1": 907, "strongest_line_percent_of_area": 24, "strongest_line_efficiency_1e-9_per_cm_per_sr": 16, "total_efficiency_1e-9_per_cm_per_sr": 67, "lines": [{"frequency_cm-1": 48, "symmetry": "Eg", "area_percent_of_strongest": null, "kinetic_energy_and_motion": "Sr 79%, O 20%"}, {"frequency_cm-1": 130, "symmetry": "A1g", "area_percent_of_strongest": 16, "kinetic_energy_and_motion": "Sr 95%"}, {"frequency_cm-1": 135, "symmetry": "Eg", "area_percent_of_strongest": 28, "kinetic_energy_and_motion": "O 52%, Sr 44%"}, {"frequency_cm-1": 173, "symmetry": "Eg", "area_percent_of_strongest": 58, "kinetic_energy_and_motion": "Sr 51%, O 44%"}, {"frequency_cm-1": 186, "symmetry": "Eg", "area_percent_of_strongest": 56, "kinetic_energy_and_motion": "Sr 67%, O 33%"}, {"frequency_cm-1": 207, "symmetry": "Eg", "area_percent_of_strongest": 36, "kinetic_energy_and_motion": "O 49%, Sr 48%"}, {"frequency_cm-1": 240, "symmetry": "A1g", "area_percent_of_strongest": "<1", "kinetic_energy_and_motion": "O 78%, B 20%; shifts BO₃ groups"}, {"frequency_cm-1": 281, "symmetry": "Eg", "area_percent_of_strongest": 32, "kinetic_energy_and_motion": "O 79%; shifts BO₃ groups"}, {"frequency_cm-1": 296, "symmetry": "A1g", "area_percent_of_strongest": 6, "kinetic_energy_and_motion": "O 96%; turns BO₃ groups"}, {"frequency_cm-1": 312, "symmetry": "Eg", "area_percent_of_strongest": 43, "kinetic_energy_and_motion": "O 86%; shifts BO₃ groups"}, {"frequency_cm-1": 593, "symmetry": "Eg", "area_percent_of_strongest": 16, "kinetic_energy_and_motion": "O 93%; bends BO₃ groups"}, {"frequency_cm-1": 603, "symmetry": "Eg", "area_percent_of_strongest": 5, "kinetic_energy_and_motion": "O 93%; bends BO₃ groups"}, {"frequency_cm-1": 770, "symmetry": "A1g", "area_percent_of_strongest": "<1", "kinetic_energy_and_motion": "B 79%, O 21%; bends BO₃ groups"}, {"frequency_cm-1": 907, "symmetry": "A1g", "area_percent_of_strongest": 100, "kinetic_energy_and_motion": "O 100%; stretches B–O symmetrically"}, {"frequency_cm-1": 1203, "symmetry": "Eg", "area_percent_of_strongest": 7, "kinetic_energy_and_motion": "B 75%, O 25%; stretches B–O antisymmetrically"}, {"frequency_cm-1": 1233, "symmetry": "Eg", "area_percent_of_strongest": 9, "kinetic_energy_and_motion": "B 74%, O 25%; stretches B–O antisymmetrically"}], "optical_modes_by_where_symmetry_allows_them": {"Raman": "5A1g + 11Eg", "infrared": "5A2u + 10Eu", "neither Raman nor infrared": "5A1u + 6A2g"}, "mean_electronic_permittivity": 2.94}, "structure": {"cell": {"a": 9.055, "c": 12.534}, "sites": [["Sr", "18e", 0.3547, 0, 0.25], ["B", "12c", 0, 0, 0.1156], ["O", "36f", 0.01, 0.1581, 0.3857]], "relaxed_in": "r²SCAN", "starting_structure": "a measured one from the Crystallography Open Database"}, "ground_state": {"method": "r²SCAN", "program": "dft", "energy_above_hull_meV_per_atom": 0, "magnetic_order": "none"}, "notes_on_the_results": {"notes": ["Its lines under 50 cm⁻¹ aren't counted among the strongest, in the shares or in the efficiencies. They lie close to the laser's own line, and their areas go nearly as the inverse square of an unsure frequency. As calculated, and in percent of the strongest line above 50 cm⁻¹, the area is 97 at 48 cm⁻¹.", "In the vibration at 907 cm⁻¹, with the largest move of an atom taken as 0.1 Å, the first-order changes of length include +0.10 Å for B–O (1.39 Å long) and −0.08 to 0.00 Å for Sr–O (2.50 to 2.92 Å long, and changing most at 2.50).", "A separate calculation of its harmonic spectrum, by frozen waves, found no imaginary mode at its own wavevectors."]}, "run_times": {"this_property": ["r²SCAN DFPT Γ-point phonons, permittivity and Born charges with their ground state (22 atoms, 32 k-points, further k-points of its own for the field's response): 36 s on 16 vCPUs (AMD EPYC).", "r²SCAN DFPT Raman tensors and χ⁽²⁾ with their ground state (22 atoms, 3×3×3 k-mesh, further k-points of its own for the field's response): 48 s on 16 vCPUs (AMD EPYC).", "Together these used 22 vCPU-minutes."]}}